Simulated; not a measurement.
{"formula": "Ca3In2As4", "space_group": "Pnnm", "property": "orbital make-up of the electronic states", "method": {"name": "r²SCAN+rVV10, with Löwdin's projections of the states", "program": "our DFT code", "known_error": "In our tests on 61 crystals, our DFT code and VASP agreed within 0.05 eV on a centre and 1 point on a share nine times in ten, but another choice of orbitals often changes a share by 10 to 60% of itself, and typically moves a centre by 0.1 eV, or by 0.3 for an early metal's d and 0.7 for a metal's p."}, "notes": ["Our DFT code projects the states on free atoms' orbitals, made orthogonal by Löwdin's method, and our own script averages over energy, so counts and shares are approximate.", "A shell's centre is the mean energy of the middle 80% of its filled states, over all its element's atoms, and its marks are the means around their 10% and 90% points. Its count includes its share of the bonds, so a formally empty shell has one too.", "Energies are from the valence-band top, and states are counted down to −17 eV. A shell may have gaps between its marks, so its centre is a mean and needn't be a level. Weight in a distant band can pull a mark far out, and the centre too.", "The shares of the highest filled and the lowest empty state are means over any states that are degenerate with them. Those within 0.3 eV can differ, since a flatter band nearby can outweigh that state.", "The rest of the states lies in shells that aren't named, such as most elements' outer s, or in no orbital, as between the atoms. Most metals' empty p shells aren't projected on, so their neighbours' counts and shares take in part of that weight.", "The empty d shell of Ca is projected on for the shares, and not for the counts.", "The d shell of Ca is wide enough to take in part of the neighbours' states, so its weight in the filled states can be too high.", "These states are calculated without spin–orbit coupling, which would split In 5p."], "caution": "The crystal's structure or ground state is in some doubt; see the notes after the results.", "structure": {"cell": {"a": 6.605, "b": 16.095, "c": 4.314}, "sites": [["Ca", "2a", 0, 0, 0], ["Ca", "4g", 0.278, 0.1954, 0], ["In", "4g", 0.14, 0.4117, 0], ["As", "4g", 0.2287, 0.827, 0], ["As", "4g", 0.2576, 0.5708, 0]], "relaxed_in": "r²SCAN+rVV10", "starting_structure": "a calculated one from the Materials Project"}, "values": {"filled_shells": {"In 5s": {"electrons_per_atom": 1.0, "centre_eV": -6.4, "lower_mark_eV": -11.3, "upper_mark_eV": -4.4}, "In 5p": {"electrons_per_atom": 1.8, "centre_eV": null, "lower_mark_eV": null, "upper_mark_eV": -1.8}, "As 4s": {"electrons_per_atom": 1.7, "centre_eV": -10.45, "lower_mark_eV": -11.4, "upper_mark_eV": -6.8}, "As 4p": {"electrons_per_atom": 4.4, "centre_eV": -2.24, "lower_mark_eV": -4.7, "upper_mark_eV": -1.0}}, "shares_within_0.3_eV_of_the_valence_band_top_percent": {"As 4p": 89, "Ca 3d": 6, "In 5p": 2, "As 4s": 1, "the rest": 2}, "shares_within_0.3_eV_of_the_conduction_band_bottom_percent": {"As 4p": 24, "In 5s": 24, "Ca 3d": 22, "As 4s": 12, "In 5p": 9, "the rest": 10}, "shares_of_the_highest_filled_state_percent": {"As 4p": 93, "In 5p": 3, "As 4s": 1, "Ca 3d": 1, "the rest": 2}, "shares_of_the_lowest_empty_state_percent": {"In 5s": 28, "As 4s": 24, "As 4p": 18, "Ca 3d": 8, "In 5p": 7, "the rest": 14}}, "ground_state": {"method": "r²SCAN+rVV10", "program": "our DFT code", "energy_above_hull_meV_per_atom": 0, "magnetic_order": "none"}, "notes_on_the_results": {"notes": ["Part of In 5p lies far down, among the s bands, which pull its lower mark down to −10.6 eV, and can pull its centre too, which comes out at −4.76 eV, so neither is given as a value.", "The remaining notes are on the crystal's structure and ground state.", "Learned potentials relaxed some other structures of this formula and put them higher, and DFT didn't calculate them, so one may still be lower.", "At its size, the gap in r²SCAN+rVV10 is typically 20 to 40% too narrow, by our tests, and can be under half the real one."]}, "run_times": {"this_property": ["Our DFT code, r²SCAN+rVV10 single point with density of states, 2 runs (18 atoms, 105 k-points, 468-point k-mesh for the density of states): 29 to 31 s each on 16 vCPUs (AMD EPYC).", "Of these, the runs added for the analysis of the shells (methods run: r²SCAN+rVV10) used 7.7 vCPU-minutes.", "Of these, the runs added for the analysis of the band edges (methods run: r²SCAN+rVV10) used 8.3 vCPU-minutes.", "A calculation may also rest on runs that weren't added for it."]}}